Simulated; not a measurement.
{"formula": "Ta3GaN", "space_group": "Cmcm", "property": "Bader charges", "method": {"name": "r²SCAN, with Bader's analysis of the density", "program": "our DFT code", "known_error": "In our tests on over 100 crystals, our DFT code's and VASP's mean charges of an element differed by 0.01 e in the median, and by about 0.3 e at most, in perchlorates, where our DFT code's match a calculation with all the electrons."}, "notes": ["Sites are numbered by element in the order of the structure's list, and are given only where an element's atoms differ by 0.05 e or more.", "A Bader charge is not an oxidation state: in a salt it's usually smaller, and in an alloy it also counts how the atoms share the space.", "Our own script averages the atoms' charges, and gives any maximum of the density on a bond between two like atoms of a non-metal or metalloid to those atoms.", "Electrons between the atoms, as in an electride, count as an atom's unless the density has a maximum there.", "The values leave out spin–orbit coupling."], "structure": {"cell": {"a": 3.272, "b": 10.545, "c": 8.267}, "sites": [["Ta", "4c", 0, 0.0465, 0.25], ["Ta", "8f", 0, 0.3644, 0.0505], ["Ga", "4c", 0, 0.7428, 0.25], ["N", "4a", 0, 0, 0]], "relaxed_in": "r²SCAN", "starting_structure": "a calculated one from the Alexandria database"}, "values": {"mean_charges_e": {"Ta": 1.0, "Ga": -1.14, "N": -1.86}, "charges_of_unlike_sites_e": {"Ta1": 1.03, "Ta2": 0.98}, "mean_basin_volumes_Å3": {"Ta": 14.9, "Ga": 16.7, "N": 10.1}}, "ground_state": {"method": "r²SCAN", "program": "our DFT code", "energy_above_hull_meV_per_atom": 48, "magnetic_order": "none"}, "run_times": {"this_property": ["Our DFT code, r²SCAN single point with Bader charges (10 atoms, 600 k-points): 50 s on 4 vCPUs (AMD EPYC)."]}}